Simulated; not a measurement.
{"formula": "MgTi2O5", "space_group": "Cmcm", "property": "relaxed structure and ground state", "method": {"name": "LDA", "program": "dft", "in_general": "The crystal is relaxed with density functional theory in a plane-wave PAW code, using LDA, the local density approximation, with spin. DFT starts from a learned potential's guess (PET-MAD or PET-OMat) where that lies near the starting structure, and from the starting structure too where the guess goes far. A few collinear magnetic orders are tried wherever a moment survives, and the relaxation keeps the starting symmetry unless such an order lowers it. All this is at 0 K, for perfectly ordered crystals, without zero-point energy, spin–orbit coupling, a Hubbard U or long-range dispersion forces.", "caveats": ["Its PAW files were made for PBE, and in tests two programs' LDA formation energies typically differed by 0.01 eV per atom, and by 0.02 in oxides.", "Real samples have Mg and Ti partly exchanged. This is the fully ordered structure."]}, "values": {"volume_Å3_per_atom": 10.96, "density_g_per_cm3": 3.79, "formation_energy_eV_per_atom": -3.341, "band_gap_eV": 2.82, "least_direct_gap_eV": 2.87, "magnetic_order": "none"}, "structure": {"cell": {"a": 3.695, "b": 9.613, "c": 9.877}, "sites": [["Mg", "4c", 0, 0.1972, 0.25], ["Ti", "8f", 0, 0.1333, 0.5664], ["O", "4c", 0, 0.7835, 0.25], ["O", "8f", 0, 0.0467, 0.1136], ["O", "8f", 0, 0.3134, 0.062]], "relaxed_in": "LDA", "starting_structure": "a calculated one from the Materials Project", "before_relaxation": {"space_group": "Cmcm", "cell": {"a": 3.741, "b": 9.735, "c": 10.001}, "sites": [["Mg", "4c", 0, 0.1964, 0.25], ["Ti", "8f", 0, 0.1333, 0.5667], ["O", "4c", 0, 0.7832, 0.25], ["O", "8f", 0, 0.0469, 0.1132], ["O", "8f", 0, 0.3134, 0.0621]]}}, "notes_on_the_results": {"notes": ["Relaxed MgTi₂O₅: space group Cmcm, 16 atoms in the primitive cell, 10.96 Å³ per atom, 3.79 g/cm³", "Neighbours: Mg has 6 O (2 at 1.98, 2 at 2.02 and 2 at 2.17 Å). Ti has 6 O at 1.79 to 2.15 Å [TiO₆ octahedron, uneven bonds, angles 77 to 105°]. O1 has 2 Ti at 1.98 Å and 2 Mg at 2.02 Å. O2 has 2 Ti at 1.79 and 1.96 Å and 1 Mg at 1.98 Å. O3 has 3 Ti (2 at 1.92 and 1 at 2.15 Å) and 1 Mg at 2.17 Å. The shortest Ti–Ti distance is 2.88 Å, Mg–Ti 3.06 Å and Mg–Mg 3.69 Å.", "Formation energy: −3.341 eV per atom, from hcp Mg (space group P6_3/mmc), ω-Ti (space group P6/mmm; LDA puts this form 24 meV per atom lower than hcp Ti) and O₂ molecules.", "Magnetism: no moments survive from a start with parallel spins.", "Band gap (LDA): 2.82 eV, indirect, from Γ to the zone-boundary point k = (0, 1, 0). The least direct gap is 2.87 eV, at Γ. Here k is in the reciprocal axes of the conventional cell."]}, "run_times": {"this_calculation": ["LDA single point, 2 runs (16 atoms): 20 s (240 k-points) and 24 s (48 k-points, spin-polarised) on 4 vCPUs (Intel Xeon).", "LDA relaxation (16 atoms, 48 k-points, 7 steps): 44 s on 4 vCPUs (Intel Xeon).", "LDA single point with band energies, 2 runs (16 atoms, 48 k-points): 8 s (bands at 8 k-points) and 18 s (bands at 84 k-points) on 4 vCPUs (Intel Xeon).", "Together these used 7.6 vCPU-minutes."]}}